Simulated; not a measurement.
{"formula": "K2B2Se3O10", "space_group": "Pnma", "property": "effective masses", "method": {"name": "r²SCAN without spin–orbit coupling or phonons, as the bare bands' conductivity masses, averaged over each edge's carriers at 300 K", "program": "The DFT code and BoltzTraP2 26.3.1", "known_error": "We have no test on bands as narrow as its holes', whose masses depend strongly on the functional, and whose real carriers often hop as small polarons, while in our tests the electrons' masses of 12 semiconductors were 8% off HSE06's."}, "notes": ["A carrier's mass is the harmonic mean over directions.", "The distance to the next band is the least at one k-point, among the states within 0.1 eV of the edge.", "Values are capped at 50 mₑ. A heavier mass is only rough, and the interpolation's noise can make it far too light.", "Coordinates of k are in the reciprocal axes of the conventional cell.", "The remaining notes are on the crystal's structure and ground state.", "The gap in r²SCAN is typically 20 to 30% too narrow, by our tests."], "values": {"electron_mass_mₑ": 2.6, "electron_masses_by_direction_mₑ": {"along c": 1.7, "along a": 1.8, "along b": "over 50"}, "electron_density_of_states_mass_mₑ": 5.5, "effective_density_of_conduction_states_at_300_K_per_cm3": 3.2e+20, "conduction_bottom_at": "zone-boundary point k = (0, 0.5, 0.5)", "distance_to_the_next_conduction_band_eV": 0.0, "hole_mass_mₑ": 8.1, "hole_masses_by_direction_mₑ": {"along c": 4.1, "along b": 8.2, "along a": "over 50"}, "hole_density_of_states_mass_mₑ": 8.6, "effective_density_of_valence_states_at_300_K_per_cm3": 6.4e+20, "valence_top_at": "zone-boundary point k = (0, 0, 0.5)", "distance_to_the_next_valence_band_eV": 0.0}, "structure": {"cell": {"a": 14.445, "b": 15.657, "c": 4.702}, "sites": [["K", "8d", 0.1365, 0.0514, 0.2384], ["B", "8d", 0.012, 0.6678, 0.2759], ["Se", "4c", 0.1637, 0.25, 0.7467], ["Se", "8d", 0.1153, 0.6385, 0.7767], ["O", "4c", 0.1821, 0.25, 0.4031], ["O", "4c", 0.4469, 0.25, 0.7527], ["O", "8d", 0.0155, 0.6293, 0.5657], ["O", "8d", 0.0609, 0.6047, 0.0898], ["O", "8d", 0.0879, 0.164, 0.8064], ["O", "8d", 0.1748, 0.5518, 0.7061]], "relaxed_in": "r²SCAN", "starting_structure": "a calculated one from the Materials Project"}, "ground_state": {"method": "r²SCAN", "program": "dft", "energy_above_hull_meV_per_atom": 0, "magnetic_order": "none"}, "notes_on_the_results": {"notes": ["The conduction band comes within 0.02 eV of its bottom at the zone-boundary point k = (0, 0, 0.5) too.", "Electrons, whose edge lies at the zone-boundary point k = (0, 0.5, 0.5): 1.73 mₑ along c, 1.76 along a and 120 along b, with a harmonic mean of 2.60. Their band comes within 0.02 eV of that edge at the zone-boundary point k = (0, 0, 0.5), where the gap counts as direct. Their density-of-states mass, with all bands and valleys, is 5.46 mₑ. Two bands meet at the edge, to within 5 meV.", "Holes, whose edge lies at the zone-boundary point k = (0, 0, 0.5): 4.08 mₑ along c, 8.21 along b and 290 along a, with a harmonic mean of 8.11. Their density-of-states mass, with all bands and valleys, is 8.64 mₑ. Two bands meet at the edge, to within 5 meV."]}, "run_times": {"this_property": ["r²SCAN single point with band energies, 7 runs (68 atoms, 12 k-points): from 37 s (bands at 2 k-points) to 11 min (bands at 320 k-points) on 16 vCPUs (Intel Xeon), summing to 28 min.", "BoltzTraP2, band interpolation and Boltzmann transport (68 atoms, 20 bands, 211 irreducible k-points): 5 s on 4 vCPUs (Intel Xeon).", "Together these used 7.5 vCPU-hours."]}}